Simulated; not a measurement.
{"series": "Ions by the loss of SiH3 from MH3(SiH3), in the gas", "what_changes": "the central atom, M", "about": "These values are gathered from the members' own records, and the series may have further members that aren't given here. A pair of members is compared in the methods that have both. The methods disagree on it if two put it in opposite orders, each by more than any stated margin, and it's otherwise too close to tell if one is within that margin. Signs are counted likewise. A percentage is null where the mean size is within the margin. Agreement between methods doesn't show that they're right.", "quantities": [{"quantity": "the threshold at 0 K of dissociative ionisation, in eV", "methods_and_checks": ["A threshold is the least energy that an electron has to bring for the parts at rest, with no barrier or resonance calculated, and a negative one means that the step gives out energy. Single points in PySCF, in a triple-zeta basis with diffuse functions (quadruple zeta for CCSD(T)), on ωB97X-D3(BJ) structures, with a shared spin–orbit shift and, unless the value is vertical, zero-point energy. A member may never have been made. Each ion has the lowest form that any start reached. Other isomers weren't searched for, and may lie lower. The check that follows covers only the members that are marked as within it. On 16 measured thresholds of dissociative ionisation (of halomethanes, three hydrides and three carbonyls), ωB97M-V is off by a mean of 0.25 eV (2.1%), which passes the limit of 3% that was set beforehand, as do its trends."], "members": [{"member": "e⁻ + Si2H6 → SiH3⁺ + SiH3 + 2 e⁻", "ωB97M-V": 11.26, "PBE0-D3(BJ)": 11.38, "r²SCAN-D4": 11.35, "B2GP-PLYP-D3(BJ)": 11.22, "CCSD(T)": 11.32}, {"member": "e⁻ + GeH3(SiH3) → GeH3⁺ + SiH3 + 2 e⁻", "ωB97M-V": 11.0, "PBE0-D3(BJ)": 11.06, "r²SCAN-D4": 11.08, "B2GP-PLYP-D3(BJ)": 11.01, "CCSD(T)": 11.08}, {"member": "e⁻ + SnH3(SiH3) → SnH3⁺ + SiH3 + 2 e⁻", "ωB97M-V": 10.41, "PBE0-D3(BJ)": 10.41, "r²SCAN-D4": 10.39, "B2GP-PLYP-D3(BJ)": 10.42, "CCSD(T)": 10.45}], "agreement": {"margin": 0.05, "all methods": {"on_each_member's_sign": {"agree": 3, "disagree": 0}, "on_each_pair's_order": {"agree": 3, "disagree": 0}}, "PBE0-D3(BJ) against ωB97M-V": {"on_each_member's_sign": {"agree": 3, "disagree": 0}, "on_each_pair's_order": {"agree": 3, "disagree": 0}, "mean_difference": 0.06, "mean_absolute_difference_as_percent_of_the_mean_size": 0.6, "mean_absolute_difference_in_changes_between_members_as_percent_of_their_mean_size": 14.1}, "r²SCAN-D4 against ωB97M-V": {"on_each_member's_sign": {"agree": 3, "disagree": 0}, "on_each_pair's_order": {"agree": 3, "disagree": 0}, "mean_difference": 0.05, "mean_absolute_difference_as_percent_of_the_mean_size": 0.6, "mean_absolute_difference_in_changes_between_members_as_percent_of_their_mean_size": 12.9}, "B2GP-PLYP-D3(BJ) against ωB97M-V": {"on_each_member's_sign": {"agree": 3, "disagree": 0}, "on_each_pair's_order": {"agree": 3, "disagree": 0}, "mean_difference": -0.00667, "mean_absolute_difference_as_percent_of_the_mean_size": 0.2, "mean_absolute_difference_in_changes_between_members_as_percent_of_their_mean_size": 5.9}, "CCSD(T) against ωB97M-V": {"on_each_member's_sign": {"agree": 3, "disagree": 0}, "on_each_pair's_order": {"agree": 3, "disagree": 0}, "mean_difference": 0.06, "mean_absolute_difference_as_percent_of_the_mean_size": 0.6, "mean_absolute_difference_in_changes_between_members_as_percent_of_their_mean_size": 4.7}}}, {"quantity": "the threshold at 0 K of dissociative attachment, with the electron on what remains, in eV", "methods_and_checks": ["A threshold is the least energy that an electron has to bring for the parts at rest, with no barrier or resonance calculated, and a negative one means that the step gives out energy. Single points in PySCF, in a triple-zeta basis with diffuse functions (quadruple zeta for CCSD(T)), on ωB97X-D3(BJ) structures, with a shared spin–orbit shift and, unless the value is vertical, zero-point energy. A member may never have been made. Each ion has the lowest form that any start reached. Other isomers weren't searched for, and may lie lower. Thresholds of attachment aren't checked against measurements."], "members": [{"member": "e⁻ + Si2H6 → SiH3⁻ + SiH3", "ωB97M-V": 1.84, "PBE0-D3(BJ)": 1.84, "r²SCAN-D4": 1.74, "B2GP-PLYP-D3(BJ)": 1.96, "CCSD(T)": 1.85}, {"member": "e⁻ + GeH3(SiH3) → GeH3⁻ + SiH3", "ωB97M-V": 1.47, "PBE0-D3(BJ)": 1.47, "r²SCAN-D4": 1.35, "B2GP-PLYP-D3(BJ)": 1.59, "CCSD(T)": 1.49}, {"member": "e⁻ + SnH3(SiH3) → SnH3⁻ + SiH3", "ωB97M-V": 0.99, "PBE0-D3(BJ)": 0.95, "r²SCAN-D4": 0.8, "B2GP-PLYP-D3(BJ)": 1.04, "CCSD(T)": 0.94}], "agreement": {"margin": 0.05, "all methods": {"on_each_member's_sign": {"agree": 3, "disagree": 0}, "on_each_pair's_order": {"agree": 3, "disagree": 0}}, "PBE0-D3(BJ) against ωB97M-V": {"on_each_member's_sign": {"agree": 3, "disagree": 0}, "on_each_pair's_order": {"agree": 3, "disagree": 0}, "mean_difference": -0.0133, "mean_absolute_difference_as_percent_of_the_mean_size": 0.9, "mean_absolute_difference_in_changes_between_members_as_percent_of_their_mean_size": 4.7}, "r²SCAN-D4 against ωB97M-V": {"on_each_member's_sign": {"agree": 3, "disagree": 0}, "on_each_pair's_order": {"agree": 3, "disagree": 0}, "mean_difference": -0.137, "mean_absolute_difference_as_percent_of_the_mean_size": 9.5, "mean_absolute_difference_in_changes_between_members_as_percent_of_their_mean_size": 10.6}, "B2GP-PLYP-D3(BJ) against ωB97M-V": {"on_each_member's_sign": {"agree": 3, "disagree": 0}, "on_each_pair's_order": {"agree": 3, "disagree": 0}, "mean_difference": 0.0967, "mean_absolute_difference_as_percent_of_the_mean_size": 6.7, "mean_absolute_difference_in_changes_between_members_as_percent_of_their_mean_size": 8.2}, "CCSD(T) against ωB97M-V": {"on_each_member's_sign": {"agree": 3, "disagree": 0}, "on_each_pair's_order": {"agree": 3, "disagree": 0}, "mean_difference": -0.00667, "mean_absolute_difference_as_percent_of_the_mean_size": 1.9, "mean_absolute_difference_in_changes_between_members_as_percent_of_their_mean_size": 8.2}}}, {"quantity": "the threshold at 0 K of dissociative attachment, with the electron on what is lost, in eV", "methods_and_checks": ["A threshold is the least energy that an electron has to bring for the parts at rest, with no barrier or resonance calculated, and a negative one means that the step gives out energy. Single points in PySCF, in a triple-zeta basis with diffuse functions (quadruple zeta for CCSD(T)), on ωB97X-D3(BJ) structures, with a shared spin–orbit shift and, unless the value is vertical, zero-point energy. A member may never have been made. Each ion has the lowest form that any start reached. Other isomers weren't searched for, and may lie lower. Thresholds of attachment aren't checked against measurements."], "members": [{"member": "e⁻ + GeH3(SiH3) → GeH3 + SiH3⁻", "ωB97M-V": 1.66, "PBE0-D3(BJ)": 1.73, "r²SCAN-D4": 1.66, "B2GP-PLYP-D3(BJ)": 1.87, "CCSD(T)": 1.73}, {"member": "e⁻ + SnH3(SiH3) → SnH3 + SiH3⁻", "ωB97M-V": 1.4, "PBE0-D3(BJ)": 1.47, "r²SCAN-D4": 1.37, "B2GP-PLYP-D3(BJ)": 1.62, "CCSD(T)": 1.46}], "agreement": {"margin": 0.05, "all methods": {"on_each_member's_sign": {"agree": 2, "disagree": 0}, "on_each_pair's_order": {"agree": 1, "disagree": 0}}, "PBE0-D3(BJ) against ωB97M-V": {"on_each_member's_sign": {"agree": 2, "disagree": 0}, "on_each_pair's_order": {"agree": 1, "disagree": 0}, "mean_difference": 0.07, "mean_absolute_difference_as_percent_of_the_mean_size": 4.6, "mean_absolute_difference_in_changes_between_members_as_percent_of_their_mean_size": 0.0}, "r²SCAN-D4 against ωB97M-V": {"on_each_member's_sign": {"agree": 2, "disagree": 0}, "on_each_pair's_order": {"agree": 1, "disagree": 0}, "mean_difference": -0.015, "mean_absolute_difference_as_percent_of_the_mean_size": 1.0, "mean_absolute_difference_in_changes_between_members_as_percent_of_their_mean_size": 11.5}, "B2GP-PLYP-D3(BJ) against ωB97M-V": {"on_each_member's_sign": {"agree": 2, "disagree": 0}, "on_each_pair's_order": {"agree": 1, "disagree": 0}, "mean_difference": 0.215, "mean_absolute_difference_as_percent_of_the_mean_size": 14.1, "mean_absolute_difference_in_changes_between_members_as_percent_of_their_mean_size": 3.8}, "CCSD(T) against ωB97M-V": {"on_each_member's_sign": {"agree": 2, "disagree": 0}, "on_each_pair's_order": {"agree": 1, "disagree": 0}, "mean_difference": 0.065, "mean_absolute_difference_as_percent_of_the_mean_size": 4.2, "mean_absolute_difference_in_changes_between_members_as_percent_of_their_mean_size": 3.8}}}]}